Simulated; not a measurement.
{"formula": "Ca4Sb2S", "space_group": "I-42d", "property": "surface energy and band edges", "of": {"face": "(0 0 1)", "terminations": ["S, with 2 Ca at 0.51 Å beneath it as cut", "2 Ca, with 2 Sb at 0.67 Å beneath it as cut"]}, "method": {"name": "r²SCAN+rVV10 on a slab", "program": "dft"}, "notes": ["The cut breaks 9.7 Ca–Sb (3.11 to 3.27 Å) and 2.4 Ca–S (2.94 Å) bonds per nm², besides 7.2 Ca–S (3.41 Å) contacts, for the two new faces together.", "The slab's two sides differ, so its energy and stress are their means, and any pair of numbers is in the order of the terminations.", "The slab is bare and stoichiometric. A learned potential (PET-OMat) chose its cut.", "The values leave out spin–orbit coupling.", "The remaining notes are on the crystal's structure and ground state.", "The gap in r²SCAN+rVV10 is typically 20 to 30% too narrow, by our tests.", "With spin–orbit coupling a gap in r²SCAN+rVV10 is usually too narrow, so it needn't be nearer the real one than the gap without."], "caution": "Some of these results are doubtful; see the notes after them.", "values": {"mean_surface_energy_J_per_m2": null, "ionisation_energy_eV": null, "electron_affinity_eV": null}, "structure": {"cell": {"a": 9.103, "c": 9.419}, "sites": [["Ca", "16e", 0.071, 0.1903, 0.3041], ["Sb", "8d", 0.3724, 0.25, 0.125], ["S", "4a", 0, 0, 0]], "relaxed_in": "r²SCAN+rVV10", "starting_structure": "a calculated one from the Materials Project", "slab": {"atoms": 70, "thickness_A": 23.5, "surface_cell": {"a": 9.1, "b": 9.1, "gamma": 90.0}}}, "ground_state": {"method": "r²SCAN+rVV10", "program": "dft", "energy_above_hull_meV_per_atom": 68, "magnetic_order": "none"}, "notes_on_the_results": {"notes": ["As cut, the slab has an electric field inside, from a polar cut or from charge that passes between its sides, and it wasn't relaxed. Another termination of this face needn't have one. Such a field tilts a slab's levels, and makes its energy depend on its thickness. So its figures are unreliable, and none is given as a value."], "on_the_method": {"known_error": "None applies, since it gives no value."}}, "run_times": {"this_property": ["The learned potential PET-OMat, first guess at the structure, which DFT may not use (14 atoms): 7 s on 4 vCPUs (Intel Xeon).", "The learned potential PET-OMat, screening and relaxations of candidate slabs, 5 runs (at most 128 atoms): from 71 s (1 face) to 5.4 min (12 faces) on 16 vCPUs, summing to 12 min.", "r²SCAN+rVV10 single point, 32 runs: from 8 s (28 atoms, 9 k-points, cell with vacuum) to 8.9 min (140 atoms, 18 k-points, cell with vacuum) on 16 vCPUs, summing to 74 min.", "r²SCAN+rVV10 single point, 5 runs (14 atoms): from 17 s (54 k-points) to 51 s (42 k-points) on 4 vCPUs (Intel Xeon), summing to 2.7 min.", "r²SCAN+rVV10 relaxation in a fixed cell, 8 runs (cell with vacuum): from 19 s (42 atoms, 4 k-points, 5 steps) to 5.3 min (140 atoms, 6 k-points, 6 steps) on 16 vCPUs, summing to 12 min.", "r²SCAN+rVV10 single point with band energies, 3 runs (cell with vacuum): from 83 s (42 atoms, 16 k-points, bands at 20 k-points) to 7.3 min (140 atoms, 8 k-points, bands at 10 k-points) on 16 vCPUs (AMD EPYC), summing to 12 min.", "r²SCAN+rVV10 single point with band energies, 2 runs (14 atoms, bands at 1 k-point): 14 s (45 k-points) and 15 s (3×3×3 k-mesh) on 4 vCPUs (Intel Xeon).", "HSE06 single point, 4 runs: from 39 s (14 atoms, 45 k-points) to 5.0 min (56 atoms, 6 k-points, cell with vacuum) on 16 vCPUs, summing to 12 min.", "Together these used 33 vCPU-hours.", "These runs were for 9 cuts of its faces together."]}}